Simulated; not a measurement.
{"material": "Fm-3m LaSb(100) on Cmcm V₂B₃(010)", "family": "joints between two conductors", "design": {"substrate": "V2B3", "film": "LaSb", "fit": 1}, "method": "One abrupt interface between two stoichiometric slabs in vacuum, at 0 K, with the film strained to the substrate. Indices are on the axes of each space group's standard setting. Each crystal was relaxed beforehand in r²SCAN+rVV10 in VASP. The learned potential PET-MAD ranked its faces and endings, and with D3 chose the arrangement, and but for magnetic metals and some other magnets set the film's thinning and inner displacements and each slab's far face, which DFT holds as they are. r²SCAN+rVV10 in our DFT code (PAW, 480 eV, dipole correction) relaxed up to 6 Å on each side of the interface, and the same atoms of each slab alone, for up to three pairs of endings. The values are those of the pair with the highest work of separation less the cost of its two cuts, which is the potential's less what the bare slabs gain in DFT.", "check_against_measurements": {"summary": "The works were compared with published values for 30 pairs. The 6 pairs of solid elements, whose values rest on estimated surface energies, were 0.27 J/m² off (root mean square), but the 24 of a metal on a carbide, nitride or boride, mostly measured as liquid drops and then raised by 28% (the median by which the solid metals' calculated surface energies exceed their liquids' measured surface tensions), were 1.3 J/m² too high on average, and their differences hardly beat predicting none (1.15 against 1.26 J/m²). The work functions of 41 faces, nearly all of elements, were 0.31 eV off, and 0.11 eV too low on average. Works between other compounds, and the distance, are unchecked. About a fifth of the library was added after this comparison: most of its magnets, ordered alloys and semimetals, every crystal of over 24 atoms, and those with Pr, Nd or a noble gas.", "properties": {"work of separation": {"bar": "missed, with an error in a change of 1.18 J/m², against a bar of 0.45 and 1.44 for predicting no change", "least_change_taken_as_resolved": "1.45 J/m²"}, "contact potential": {"bar": "missed, with an error in a change of 0.41 eV, against a bar of 0.30 and 0.82 for predicting no change", "least_change_taken_as_resolved": "0.45 eV"}}}, "warnings": ["Nothing tests whether the two crystals would react, or whether this interface could be grown. Other faces, endings or oxygen contents can give very different values."], "caution": "Some of these results are doubtful; see the notes after them.", "substrate": {"formula": "V2B3", "space_group": "Cmcm", "lattice_lengths_A": [3.02, 18.328, 2.968], "face": "(010)", "cells_in_the_ending": 1, "outer_planes_before_relaxing": "V, B at 0.7 Å, B at 1.6 Å, V at 2.5 Å", "bare_work_function_eV": 4.14}, "film": {"formula": "LaSb", "space_group": "Fm-3m", "lattice_lengths_A": [6.539, 6.539, 6.539], "face": "(100)", "cells_in_the_ending": 1, "outer_planes_before_relaxing": "LaSb, LaSb at 3.3 Å", "note": "The lattice lengths are the unstrained crystal's, and the bare levels the strained film's.", "bare_work_function_eV": 3.97}, "fit": "2 cells of LaSb(100) on 5 of V₂B₃(010), with [010] along [10-2], in 44.8 Å² and 116 atoms; the film is strained by +3.3% and +1.5% in the plane and −0.4% along its normal", "values": {"work_of_separation_J_per_m2": 2.1, "shortest_distance_across_A": 2.48, "contact_potential_eV": -0.17}, "standard_errors": {"contact_potential_eV": 0.08}, "definitions": {"work_of_separation_J_per_m2": "The energy to part the interface into two relaxed slabs, with the film still strained.", "shortest_distance_across_A": "The shortest distance between an atom of the substrate and one of the film.", "contact_potential_eV": "The film's work function less the substrate's, on the bare faces that join.", "standard_errors": "Rough allowances for tied endings, a field in a slab, charge in r²SCAN's bands or a semimetal's gap on the k-mesh. They aren't statistical, and leave out the method's own error."}, "search": ["the learned potential PET-MAD, with D3's dispersion, relaxed 32 placings, and has a work of separation of 2.37 J/m² for this one", "V₂B₃ ends, before relaxing and in one cell of its face, in V, B at 0.7 Å, B at 1.6 Å, V at 2.5 Å", "LaSb ends, before relaxing and in one cell of its face, in LaSb, LaSb at 3.3 Å"], "other_endings": [], "bonding": "shortest distance across 2.48 Å (La–V, the film's atom first); contacts within 1.17 times their covalent radii and 0.7 Å of both atoms' shortest: La–V 11.2 per nm² at 2.48–3.34 Å, Sb–V 8.9 per nm² at 2.78 Å, La–B 2.2 per nm² at 2.98 Å", "structure": {"cell_A": [[-5.936, 3.02, 0.0], [-2.968, -6.04, 0.0], [0.0, 0.0, 43.2]], "symbols": "V B B V B B V B B V V B B V B B V B B V V B B V B B V B B V V B B V B B V B B V V B B V B B V B B V V B B V B B V B B V V B B V B B V B B V V B B V B B V B B V V B B V B B V B B V V B B V B B V B B V La Sb La Sb La Sb La Sb La Sb La Sb La Sb La Sb", "substrate_atoms": 100, "positions_from_the_learned_potential_A": [[-5.19, -1.51, 7.26], [-3.71, -3.03, 7.77], [-5.19, -0.0, 8.74], [-3.71, -1.51, 9.65], [-5.19, -0.0, 10.47], [-3.71, -3.02, 11.33], [-5.19, -1.51, 12.19], [-3.71, -0.0, 13.06], [-5.19, -0.0, 14.0], [-3.71, -1.51, 14.66], [-5.19, -0.0, 16.3], [-3.71, -1.51, 16.96], [-5.19, -1.51, 17.91], [-3.71, -0.0, 18.77], [-5.19, -1.51, 19.62], [-3.7, -1.51, 20.49], [-5.19, -3.02, 21.31], [-3.68, -1.51, 22.24], [-5.18, -1.51, 23.09], [-3.75, -3.06, 23.78], [-5.19, 1.51, 7.26], [-3.71, -0.01, 7.77], [-8.16, -3.02, 8.74], [-3.71, 1.51, 9.65], [-8.16, -3.02, 10.47], [-3.71, 0.0, 11.33], [-5.19, 1.51, 12.19], [-6.68, -3.02, 13.06], [-8.16, -3.02, 14.0], [-3.71, 1.51, 14.66], [-8.16, -3.02, 16.3], [-3.71, 1.51, 16.96], [-5.19, 1.51, 17.91], [-6.68, -3.02, 18.77], [-5.2, 1.51, 19.62], [-3.71, 1.51, 20.46], [-5.19, 0.0, 21.32], [-3.72, 1.49, 22.18], [-5.2, 1.52, 23.09], [-3.76, 0.03, 23.78], [-2.22, -1.51, 7.26], [-6.68, -0.01, 7.77], [-2.23, -0.0, 8.74], [-0.74, -1.51, 9.65], [-2.23, -0.0, 10.47], [-6.68, 0.0, 11.33], [-2.23, -1.51, 12.19], [-0.74, -0.0, 13.06], [-2.23, -0.0, 14.0], [-6.68, 1.51, 14.66], [-2.23, -0.0, 16.3], [-0.74, -1.51, 16.96], [-2.23, -1.51, 17.91], [-0.74, -0.0, 18.77], [-2.23, -1.51, 19.62], [-0.75, -1.51, 20.49], [-2.23, -3.01, 21.33], [-0.77, -1.51, 22.24], [-2.22, -1.51, 23.28], [-6.63, -0.03, 23.78], [-5.19, -4.53, 7.26], [-0.74, -0.01, 7.77], [-5.19, -3.02, 8.74], [-3.71, -4.53, 9.65], [-5.19, -3.02, 10.47], [-0.74, 0.0, 11.33], [-5.19, -4.53, 12.19], [-3.71, -3.02, 13.06], [-5.19, -3.02, 14.0], [-3.71, -4.53, 14.66], [-5.19, -3.02, 16.3], [-3.71, -4.53, 16.96], [-5.19, -4.53, 17.91], [-3.71, -3.02, 18.77], [-5.19, -4.54, 19.62], [-3.71, -4.53, 20.47], [-2.22, -0.01, 21.33], [-3.71, -4.53, 22.2], [-5.2, -4.56, 23.09], [-0.7, 0.05, 23.78], [-8.16, -1.51, 7.26], [-6.68, -3.03, 7.77], [-2.23, -3.02, 8.74], [-6.68, -1.51, 9.65], [-2.23, -3.02, 10.47], [-6.68, -3.02, 11.33], [-2.23, -4.53, 12.19], [-6.68, -0.0, 13.06], [-2.23, -3.02, 14.0], [-6.68, -1.51, 14.66], [-2.23, -3.02, 16.3], [-6.68, -1.51, 16.96], [-8.16, -1.51, 17.91], [-6.68, -0.0, 18.77], [-2.23, -4.52, 19.62], [-6.68, -1.51, 20.46], [-8.17, -3.02, 21.31], [-6.67, -1.49, 22.18], [-2.21, -4.5, 23.09], [-6.68, -3.02, 23.64], [-3.7, -4.52, 35.77], [-2.22, -1.5, 35.94], [-2.21, -1.5, 32.69], [-3.7, -4.52, 32.63], [-3.7, -4.52, 29.4], [-2.22, -1.49, 29.48], [-2.23, -1.51, 26.32], [-3.7, -4.53, 26.15], [-5.18, 0.01, 35.77], [-6.67, -3.01, 35.94], [-6.66, -3.01, 32.69], [-5.19, 0.01, 32.63], [-5.19, 0.01, 29.4], [-6.67, -3.01, 29.37], [-6.67, -3.02, 26.16], [-5.2, 0.01, 26.17]], "relaxed_positions_A": [[-5.19, -1.51, 7.26], [-3.71, -3.03, 7.77], [-5.19, -0.0, 8.74], [-3.71, -1.51, 9.65], [-5.19, -0.0, 10.47], [-3.71, -3.02, 11.33], [-5.19, -1.51, 12.19], [-3.71, 0.0, 13.06], [-5.19, 0.0, 14.0], [-3.71, -1.51, 14.66], [-5.19, 0.0, 16.3], [-3.71, -1.51, 16.96], [-5.19, -1.51, 17.91], [-3.71, 0.0, 18.77], [-5.19, -1.51, 19.63], [-3.7, -1.51, 20.51], [-5.19, -3.02, 21.33], [-3.68, -1.51, 22.28], [-5.18, -1.53, 23.13], [-3.75, -3.08, 23.8], [-5.19, 1.51, 7.26], [-3.71, -0.01, 7.77], [-8.16, -3.02, 8.74], [-3.71, 1.51, 9.65], [-8.16, -3.02, 10.47], [-3.71, 0.0, 11.33], [-5.19, 1.51, 12.19], [-6.68, -3.02, 13.06], [-8.16, -3.02, 14.0], [-3.71, 1.51, 14.66], [-8.16, -3.02, 16.3], [-3.71, 1.51, 16.96], [-5.19, 1.51, 17.91], [-6.68, -3.02, 18.77], [-5.2, 1.51, 19.63], [-3.71, 1.5, 20.48], [-5.19, 0.0, 21.33], [-3.72, 1.49, 22.21], [-5.21, 1.53, 23.13], [-3.77, 0.04, 23.8], [-2.22, -1.51, 7.26], [-6.68, -0.01, 7.77], [-2.23, -0.0, 8.74], [-0.74, -1.51, 9.65], [-2.23, -0.0, 10.47], [-6.68, 0.0, 11.33], [-2.23, -1.51, 12.19], [-0.74, 0.0, 13.06], [-2.23, 0.0, 14.0], [-6.68, 1.51, 14.66], [-2.23, 0.0, 16.3], [-0.74, -1.51, 16.96], [-2.23, -1.51, 17.91], [-0.74, 0.0, 18.77], [-2.23, -1.51, 19.63], [-0.75, -1.51, 20.51], [-2.23, -3.01, 21.35], [-0.77, -1.51, 22.28], [-2.23, -1.51, 23.34], [-6.62, -0.04, 23.8], [-5.19, -4.53, 7.26], [-0.74, -0.01, 7.77], [-5.19, -3.02, 8.74], [-3.71, -4.53, 9.65], [-5.19, -3.02, 10.47], [-0.74, 0.0, 11.33], [-5.19, -4.53, 12.19], [-3.71, -3.02, 13.06], [-5.19, -3.02, 14.0], [-3.71, -4.53, 14.66], [-5.19, -3.02, 16.3], [-3.71, -4.53, 16.96], [-5.19, -4.53, 17.91], [-3.71, -3.02, 18.77], [-5.19, -4.54, 19.63], [-3.71, -4.53, 20.49], [-2.22, -0.01, 21.35], [-3.71, -4.53, 22.22], [-5.21, -4.56, 23.12], [-0.7, 0.06, 23.8], [-8.16, -1.51, 7.26], [-6.68, -3.03, 7.77], [-2.23, -3.02, 8.74], [-6.68, -1.51, 9.65], [-2.23, -3.02, 10.47], [-6.68, -3.02, 11.33], [-2.23, -4.53, 12.19], [-6.68, 0.0, 13.06], [-2.23, -3.02, 14.0], [-6.68, -1.51, 14.66], [-2.23, -3.02, 16.3], [-6.68, -1.51, 16.96], [-8.16, -1.51, 17.91], [-6.68, 0.0, 18.77], [-2.23, -4.53, 19.63], [-6.68, -1.5, 20.48], [-8.16, -3.02, 21.33], [-6.67, -1.49, 22.21], [-2.21, -4.5, 23.12], [-6.68, -3.02, 23.66], [-3.71, -4.52, 35.8], [-2.22, -1.51, 35.97], [-2.22, -1.5, 32.72], [-3.71, -4.53, 32.67], [-3.71, -4.53, 29.44], [-2.22, -1.51, 29.52], [-2.22, -1.51, 26.32], [-3.71, -4.53, 26.18], [-5.19, 0.01, 35.8], [-6.68, -3.02, 35.97], [-6.67, -3.01, 32.72], [-5.19, 0.0, 32.67], [-5.19, 0.0, 29.44], [-6.67, -3.02, 29.41], [-6.68, -3.02, 26.15], [-5.19, 0.0, 26.19]], "largest_force_eV_per_A": 0.017}, "notes_on_the_results": {"warnings": ["LaSb has few states at its Fermi level, which its faces, strain or doping can therefore move, and it's calculated without spin–orbit coupling. On this k-mesh its slab shows a gap of 0.16 eV, within which that level is unsure, and the standard errors allow half of it."]}, "run_times": ["structure search with the learned potential PET-MAD and D3 (116 atoms): 170 s on 16 vCPUs (AMD EPYC).", "r²SCAN+rVV10 relaxation of a slab in our DFT code, 3 runs (16 to 116 atoms): 47 to 301 s each on 16 vCPUs (AMD EPYC, Intel Xeon).", "r²SCAN+rVV10 single point of a slab in our DFT code, 2 runs (100 to 116 atoms): 138 to 313 s each on 60 vCPUs (AMD EPYC).", "r²SCAN+rVV10 single point of a slab in our DFT code (16 atoms): 43 s on 16 vCPUs (AMD EPYC)."]}